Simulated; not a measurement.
{"series": "Wet etching of Si(SiH₃)(OH)₂–SiH₃, with 2 further water molecules", "what_changes": "the etchant", "about": "These values are gathered from the members' own records, and the series may have further members that aren't given here. A pair of members is compared in the methods that have both. The methods disagree on it if two put it in opposite orders, each by more than any stated margin, and it's otherwise too close to tell if one is within that margin. Signs are counted likewise. A percentage is null where the mean size is within the margin. Agreement between methods doesn't show that they're right.", "quantities": [{"quantity": "the free-energy barrier at 25 °C, in kJ/mol, as the largest rise from the separate reactants, their complex or an intermediate", "methods_and_checks": ["Each cluster is a free molecule, whose name gives the bond that breaks after a dash, or as atoms 1 and 2 of its SMILES, and one step's rate isn't a film's etch rate. The functionals' values are def2-TZVPD single points by PySCF 2.15.1, in SMD water unless another continuum is named, on B3LYP-D4's structures, which a learned potential proposed, and with B3LYP-D4's vibrations. Any CCSD(T) is Psi4 1.11's DLPNO, with MP2's correction to the basis limit and ωB97M-V's solvation. The separate reactants are the cluster alone, and the etchant with its waters, each at 1 mol/L but for water, which is pure. Every method's barrier is along the path whose top is the lowest found by ωB97M-V, though it may start from a minimum beside that path, and every method's highest free energy is on that same path, which needn't be the lowest by the other methods. These calculations missed their check against measurements. ωB97M-V's barriers are 13 kJ/mol (17%) off on average for molecules in water, and order 49 of 53 clearly different pairs rightly, but its differences are about as far off as the measured ones are large. Against films' etch rates it's 27 kJ/mol (30%) off for Si, Ge and their compounds, and 44 (54%) too low for metals' oxides. It orders only 24 of 35 clear pairs of films rightly, and wrongly makes nitride faster than silica in dilute HF, and Ge slower than Si in H₂O₂.", {"for": ["OH⁻"], "about": "Water's own path also runs in such a bath, so a barrier above water's doesn't mean that this etchant slows the step."}, {"for": ["H₂O₂, as an oxidant", "HO₂⁻, as an oxidant"], "about": "In our oxidations by peroxides, ωB97M-V is on average 14 kJ/mol (about 12% of the barrier) above CCSD(T) at 100 highest saddles whose O–O is over 1.7 Å, by up to 49, but on average level with it at 292 shorter ones. So a barrier with a long O–O is probably too high, and its choice between two mechanisms with unlike O–O lengths is unreliable."}, {"for": ["H₂O₂, as an oxidant", "HO₂⁻, as an oxidant"], "about": "The products' complex is the lowest oxidised form that was found, which may lie further steps beyond the last saddle."}], "members": [{"member": "water", "note": "Direct. Its record lists a doubt.", "ωB97M-V": 96.1, "PBE0-D3(BJ)": 96.1, "r²SCAN-D4": 89.1, "LC-ωPBE-D3(BJ)": 111.3, "CCSD(T)": 112.0, "ωB97M-V in C-PCM": 102.8}, {"member": "OH⁻", "note": "Associative.", "ωB97M-V": 44.1, "PBE0-D3(BJ)": 51.5, "r²SCAN-D4": 49.4, "LC-ωPBE-D3(BJ)": 45.8, "CCSD(T)": 52.6, "ωB97M-V in C-PCM": 44.3}, {"member": "HF", "note": "Associative.", "ωB97M-V": 78.7, "PBE0-D3(BJ)": 82.4, "r²SCAN-D4": 73.2, "LC-ωPBE-D3(BJ)": 99.7, "CCSD(T)": 92.5, "ωB97M-V in C-PCM": 92.1}, {"member": "F⁻", "note": "Associative.", "ωB97M-V": 28.5, "PBE0-D3(BJ)": 38.3, "r²SCAN-D4": 35.0, "LC-ωPBE-D3(BJ)": 49.8, "CCSD(T)": 35.7, "ωB97M-V in C-PCM": 27.0}, {"member": "HF₂⁻", "note": "Associative.", "ωB97M-V": 61.1, "PBE0-D3(BJ)": 66.2, "r²SCAN-D4": 58.6, "LC-ωPBE-D3(BJ)": 84.9, "CCSD(T)": 70.7, "ωB97M-V in C-PCM": 56.9}, {"member": "H₂O₂, as an oxidant", "note": "Oxidation in several steps.", "ωB97M-V": 91.8, "PBE0-D3(BJ)": 84.2, "r²SCAN-D4": 69.2, "LC-ωPBE-D3(BJ)": 110.1, "CCSD(T)": 99.5, "ωB97M-V in C-PCM": 97.7}, {"member": "HO₂⁻, as an oxidant", "note": "Oxidation in several steps.", "ωB97M-V": 17.9, "PBE0-D3(BJ)": 29.2, "r²SCAN-D4": 26.5, "LC-ωPBE-D3(BJ)": 36.7, "CCSD(T)": 21.8, "ωB97M-V in C-PCM": 22.9}], "agreement": {"margin": 4.0, "all methods": {"on_each_member's_sign": {"agree": 7, "disagree": 0}, "on_each_pair's_order": {"agree": 18, "disagree": 0, "too_close_to_tell": 3}}, "PBE0-D3(BJ) against ωB97M-V": {"on_each_member's_sign": {"agree": 7, "disagree": 0}, "on_each_pair's_order": {"agree": 20, "disagree": 0, "too_close_to_tell": 1}, "mean_difference": 4.24, "mean_absolute_difference_as_percent_of_the_mean_size": 10.7, "mean_absolute_difference_in_changes_between_members_as_percent_of_their_mean_size": 20.2}, "r²SCAN-D4 against ωB97M-V": {"on_each_member's_sign": {"agree": 7, "disagree": 0}, "on_each_pair's_order": {"agree": 20, "disagree": 0, "too_close_to_tell": 1}, "mean_difference": -2.46, "mean_absolute_difference_as_percent_of_the_mean_size": 13.9, "mean_absolute_difference_in_changes_between_members_as_percent_of_their_mean_size": 33.2}, "LC-ωPBE-D3(BJ) against ωB97M-V": {"on_each_member's_sign": {"agree": 7, "disagree": 0}, "on_each_pair's_order": {"agree": 19, "disagree": 0, "too_close_to_tell": 2}, "mean_difference": 17.2, "mean_absolute_difference_as_percent_of_the_mean_size": 28.7, "mean_absolute_difference_in_changes_between_members_as_percent_of_their_mean_size": 20.5}, "CCSD(T) against ωB97M-V": {"on_each_member's_sign": {"agree": 7, "disagree": 0}, "on_each_pair's_order": {"agree": 21, "disagree": 0}, "mean_difference": 9.51, "mean_absolute_difference_as_percent_of_the_mean_size": 15.9, "mean_absolute_difference_in_changes_between_members_as_percent_of_their_mean_size": 12.9}, "ωB97M-V in C-PCM against ωB97M-V": {"on_each_member's_sign": {"agree": 7, "disagree": 0}, "on_each_pair's_order": {"agree": 21, "disagree": 0}, "mean_difference": 3.64, "mean_absolute_difference_as_percent_of_the_mean_size": 8.8, "mean_absolute_difference_in_changes_between_members_as_percent_of_their_mean_size": 18.9}}}, {"quantity": "the path's highest free energy above the separate reactants at 25 °C, in kJ/mol", "methods_and_checks": ["Each cluster is a free molecule, whose name gives the bond that breaks after a dash, or as atoms 1 and 2 of its SMILES, and one step's rate isn't a film's etch rate. The functionals' values are def2-TZVPD single points by PySCF 2.15.1, in SMD water unless another continuum is named, on B3LYP-D4's structures, which a learned potential proposed, and with B3LYP-D4's vibrations. Any CCSD(T) is Psi4 1.11's DLPNO, with MP2's correction to the basis limit and ωB97M-V's solvation. The separate reactants are the cluster alone, and the etchant with its waters, each at 1 mol/L but for water, which is pure. Every method's barrier is along the path whose top is the lowest found by ωB97M-V, though it may start from a minimum beside that path, and every method's highest free energy is on that same path, which needn't be the lowest by the other methods. These calculations missed their check against measurements. ωB97M-V's barriers are 13 kJ/mol (17%) off on average for molecules in water, and order 49 of 53 clearly different pairs rightly, but its differences are about as far off as the measured ones are large. Against films' etch rates it's 27 kJ/mol (30%) off for Si, Ge and their compounds, and 44 (54%) too low for metals' oxides. It orders only 24 of 35 clear pairs of films rightly, and wrongly makes nitride faster than silica in dilute HF, and Ge slower than Si in H₂O₂.", {"for": ["OH⁻"], "about": "Water's own path also runs in such a bath, so a barrier above water's doesn't mean that this etchant slows the step."}, {"for": ["H₂O₂, as an oxidant", "HO₂⁻, as an oxidant"], "about": "In our oxidations by peroxides, ωB97M-V is on average 14 kJ/mol (about 12% of the barrier) above CCSD(T) at 100 highest saddles whose O–O is over 1.7 Å, by up to 49, but on average level with it at 292 shorter ones. So a barrier with a long O–O is probably too high, and its choice between two mechanisms with unlike O–O lengths is unreliable."}, {"for": ["H₂O₂, as an oxidant", "HO₂⁻, as an oxidant"], "about": "The products' complex is the lowest oxidised form that was found, which may lie further steps beyond the last saddle."}], "members": [{"member": "water", "ωB97M-V": 96.1, "PBE0-D3(BJ)": 96.1, "r²SCAN-D4": 89.1, "LC-ωPBE-D3(BJ)": 111.3, "CCSD(T)": 112.0, "ωB97M-V in C-PCM": 102.8}, {"member": "OH⁻", "ωB97M-V": 20.1, "PBE0-D3(BJ)": 24.6, "r²SCAN-D4": 18.6, "LC-ωPBE-D3(BJ)": 26.4, "CCSD(T)": 26.5, "ωB97M-V in C-PCM": 11.3}, {"member": "HF", "ωB97M-V": 78.7, "PBE0-D3(BJ)": 82.4, "r²SCAN-D4": 73.2, "LC-ωPBE-D3(BJ)": 99.7, "CCSD(T)": 92.5, "ωB97M-V in C-PCM": 92.1}, {"member": "F⁻", "ωB97M-V": 28.5, "PBE0-D3(BJ)": 36.2, "r²SCAN-D4": 27.7, "LC-ωPBE-D3(BJ)": 49.8, "CCSD(T)": 35.7, "ωB97M-V in C-PCM": 25.3}, {"member": "HF₂⁻", "ωB97M-V": 61.1, "PBE0-D3(BJ)": 66.2, "r²SCAN-D4": 58.6, "LC-ωPBE-D3(BJ)": 84.9, "CCSD(T)": 70.7, "ωB97M-V in C-PCM": 56.9}, {"member": "H₂O₂, as an oxidant", "ωB97M-V": 91.8, "PBE0-D3(BJ)": 84.2, "r²SCAN-D4": 69.2, "LC-ωPBE-D3(BJ)": 110.1, "CCSD(T)": 99.5, "ωB97M-V in C-PCM": 97.7}, {"member": "HO₂⁻, as an oxidant", "ωB97M-V": 14.4, "PBE0-D3(BJ)": 20.6, "r²SCAN-D4": 12.3, "LC-ωPBE-D3(BJ)": 36.7, "CCSD(T)": 18.1, "ωB97M-V in C-PCM": 8.7}], "agreement": {"margin": 4.0, "all methods": {"on_each_member's_sign": {"agree": 7, "disagree": 0}, "on_each_pair's_order": {"agree": 18, "disagree": 1, "too_close_to_tell": 2}}, "PBE0-D3(BJ) against ωB97M-V": {"on_each_member's_sign": {"agree": 7, "disagree": 0}, "on_each_pair's_order": {"agree": 19, "disagree": 0, "too_close_to_tell": 2}, "mean_difference": 2.8, "mean_absolute_difference_as_percent_of_the_mean_size": 8.9, "mean_absolute_difference_in_changes_between_members_as_percent_of_their_mean_size": 13.6}, "r²SCAN-D4 against ωB97M-V": {"on_each_member's_sign": {"agree": 7, "disagree": 0}, "on_each_pair's_order": {"agree": 20, "disagree": 0, "too_close_to_tell": 1}, "mean_difference": -6.0, "mean_absolute_difference_as_percent_of_the_mean_size": 10.7, "mean_absolute_difference_in_changes_between_members_as_percent_of_their_mean_size": 18.2}, "LC-ωPBE-D3(BJ) against ωB97M-V": {"on_each_member's_sign": {"agree": 7, "disagree": 0}, "on_each_pair's_order": {"agree": 19, "disagree": 1, "too_close_to_tell": 1}, "mean_difference": 18.3, "mean_absolute_difference_as_percent_of_the_mean_size": 32.8, "mean_absolute_difference_in_changes_between_members_as_percent_of_their_mean_size": 15.9}, "CCSD(T) against ωB97M-V": {"on_each_member's_sign": {"agree": 7, "disagree": 0}, "on_each_pair's_order": {"agree": 21, "disagree": 0}, "mean_difference": 9.19, "mean_absolute_difference_as_percent_of_the_mean_size": 16.5, "mean_absolute_difference_in_changes_between_members_as_percent_of_their_mean_size": 12.3}, "ωB97M-V in C-PCM against ωB97M-V": {"on_each_member's_sign": {"agree": 7, "disagree": 0}, "on_each_pair's_order": {"agree": 20, "disagree": 0, "too_close_to_tell": 1}, "mean_difference": 0.586, "mean_absolute_difference_as_percent_of_the_mean_size": 12.3, "mean_absolute_difference_in_changes_between_members_as_percent_of_their_mean_size": 23.1}}}, {"quantity": "the free energy of the whole reaction with the neutral reagent, between separate molecules with no explicit water at 25 °C, in kJ/mol", "methods_and_checks": ["Each cluster is a free molecule, whose name gives the bond that breaks after a dash, or as atoms 1 and 2 of its SMILES, and one step's rate isn't a film's etch rate. The functionals' values are def2-TZVPD single points by PySCF 2.15.1, in SMD water unless another continuum is named, on B3LYP-D4's structures, which a learned potential proposed, and with B3LYP-D4's vibrations. Any CCSD(T) is Psi4 1.11's DLPNO, with MP2's correction to the basis limit and ωB97M-V's solvation. The separate reactants are the cluster alone, and the etchant with its waters, each at 1 mol/L but for water, which is pure.", "Against eight measured equilibria, ωB97M-V's net reactions are 28 kJ/mol (109%) too favourable for the four in which HF replaces a borate's OH, and 6 (47%) off on average for the rest.", {"for": ["HF"], "about": "Against the NBS tables (Wagman et al., J. Phys. Chem. Ref. Data 11, Suppl. 2, 1982), ωB97M-V in SMD hydrates a lone HF 14 kJ/mol (43%) too weakly, and a water 4 kJ/mol (16%) too strongly, which by itself makes the side with HF too high."}], "members": [{"member": "water", "ωB97M-V": -127.6, "PBE0-D3(BJ)": -106.6, "r²SCAN-D4": -122.2, "LC-ωPBE-D3(BJ)": -113.1, "CCSD(T)": -122.5, "ωB97M-V in C-PCM": -131.7}, {"member": "HF", "ωB97M-V": -163.4, "PBE0-D3(BJ)": -140.1, "r²SCAN-D4": -158.7, "LC-ωPBE-D3(BJ)": -147.7, "CCSD(T)": -158.3, "ωB97M-V in C-PCM": -165.0}, {"member": "H₂O₂, as an oxidant", "ωB97M-V": -546.1, "PBE0-D3(BJ)": -519.1, "r²SCAN-D4": -534.9, "LC-ωPBE-D3(BJ)": -534.3, "CCSD(T)": -556.0, "ωB97M-V in C-PCM": -548.6}], "agreement": {"margin": 4.0, "all methods": {"on_each_member's_sign": {"agree": 3, "disagree": 0}, "on_each_pair's_order": {"agree": 3, "disagree": 0}}, "PBE0-D3(BJ) against ωB97M-V": {"on_each_member's_sign": {"agree": 3, "disagree": 0}, "on_each_pair's_order": {"agree": 3, "disagree": 0}, "mean_difference": 23.8, "mean_absolute_difference_as_percent_of_the_mean_size": 8.5, "mean_absolute_difference_in_changes_between_members_as_percent_of_their_mean_size": 1.4}, "r²SCAN-D4 against ωB97M-V": {"on_each_member's_sign": {"agree": 3, "disagree": 0}, "on_each_pair's_order": {"agree": 3, "disagree": 0}, "mean_difference": 7.1, "mean_absolute_difference_as_percent_of_the_mean_size": 2.5, "mean_absolute_difference_in_changes_between_members_as_percent_of_their_mean_size": 1.6}, "LC-ωPBE-D3(BJ) against ωB97M-V": {"on_each_member's_sign": {"agree": 3, "disagree": 0}, "on_each_pair's_order": {"agree": 3, "disagree": 0}, "mean_difference": 14.0, "mean_absolute_difference_as_percent_of_the_mean_size": 5.0, "mean_absolute_difference_in_changes_between_members_as_percent_of_their_mean_size": 0.9}, "CCSD(T) against ωB97M-V": {"on_each_member's_sign": {"agree": 3, "disagree": 0}, "on_each_pair's_order": {"agree": 3, "disagree": 0}, "mean_difference": 0.1, "mean_absolute_difference_as_percent_of_the_mean_size": 2.4, "mean_absolute_difference_in_changes_between_members_as_percent_of_their_mean_size": 3.6}, "ωB97M-V in C-PCM against ωB97M-V": {"on_each_member's_sign": {"agree": 3, "disagree": 0}, "on_each_pair's_order": {"agree": 3, "disagree": 0}, "mean_difference": -2.73, "mean_absolute_difference_as_percent_of_the_mean_size": 1.0, "mean_absolute_difference_in_changes_between_members_as_percent_of_their_mean_size": 0.6}}}]}